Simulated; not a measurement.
{"formula": "YbVO4", "space_group": "I4_1/amd", "property": "relaxed structure and ground state", "method": {"name": "PBEsol", "program": "dft", "in_general": "The crystal is relaxed with density functional theory in a plane-wave PAW code, using PBEsol, a GGA functional, with spin. DFT starts from a learned potential's guess (PET-MAD or PET-OMat) where that lies near the starting structure, and from the starting structure too where the guess goes far. A few collinear magnetic orders are tried wherever a moment survives, and the relaxation keeps the starting symmetry unless such an order lowers it. All this is at 0 K, for perfectly ordered crystals, without zero-point energy, spin–orbit coupling, a Hubbard U or long-range dispersion forces.", "caveats": ["PBEsol puts Yb's filled 4f levels too high, which narrows the gap of a compound of divalent Yb or closes it, and its volume can be 10% too small.", "The ground state's runs didn't search the filling of the open d or f shell, so a state of lower energy, perhaps with a gap, may have been missed."]}, "notes": ["PBEsol puts Yb's filled 4f levels too high, which narrows the gap of a compound of divalent Yb or closes it, and its volume can be 10% too small."], "caution": "Some of these results are doubtful; see the notes after them.", "structure": {"origin_choice": 2, "cell": {"a": 7.047, "c": 6.2}, "sites": [["Yb", "4a", 0, 0.75, 0.125], ["V", "4b", 0, 0.25, 0.375], ["O", "16h", 0, 0.0631, 0.2001]], "relaxed_in": "PBEsol", "starting_structure": "a calculated one from the Materials Project", "before_relaxation": {"space_group": "I4_1/amd", "origin_choice": 2, "cell": {"a": 7.285, "c": 6.414}, "sites": [["Yb", "4a", 0, 0.75, 0.125], ["V", "4b", 0, 0.25, 0.375], ["O", "16h", 0, 0.0632, 0.2066]]}}, "values": {"volume_Å3_per_atom": 12.83, "density_g_per_cm3": 6.21, "formation_energy_eV_per_atom": -2.782, "band_gap_eV": 0.0, "magnetic_order": "ferromagnetic", "net_spin_moment_μB_per_formula_unit": 1.0, "largest_atomic_spin_moment_μB": 0.83}, "notes_on_the_results": {"notes": ["Relaxed YbVO₄: space group I4_1/amd, 12 atoms in the primitive cell, 12.83 Å³ per atom, 6.21 g/cm³", "Neighbours: Yb has 8 O (4 at 2.26 and 4 at 2.41 Å) [distorted YbO₈ triangular dodecahedron]. V has 4 O at 1.71 Å [VO₄ tetrahedron, angles 101 to 114°]. O has 1 V at 1.71 Å and 2 Yb at 2.26 and 2.41 Å. The shortest Yb–V distance is 3.10 Å, Yb–Yb 3.85 Å and V–V 3.85 Å.", "Formation energy: −2.782 eV per atom, from fcc Yb (space group Fm-3m), bcc V (space group Im-3m) and O₂ molecules.", "Magnetism: ferromagnetic, with a net moment of 1.00 μB per formula unit (μ₀M = 0.151 T). The moments within atomic spheres, whose radii are about 0.4 of each atom's shortest bond and so grow with it, are Yb 0.83, O 0.04 μB.", "This is the lowest state found from 20 collinear starts. On one structure close to the final one, rougher runs with fewer k-points give the states these energies in meV per Yb, by the share of Yb–Yb pairs that are opposed: parallel, 0; 1/4 at 3.85 Å and 3/4 at 5.83 Å, +14.5; half at 3.85 Å and half at 5.83 Å, +18.5; 3/4 at 3.85 Å and 1/4 at 5.83 Å, +27; all at 3.85 Å and all at 5.83 Å, +28. With each relaxed and with the full k-points, the best other state (1/4 at 3.85 Å and 1/4 at 5.83 Å) lies 10.5 meV per Yb higher.", "The starting symmetry leaves electrons in a partly filled degenerate level, so strains that split it were tried too, and led to this state.", "Spin–orbit coupling, which is left out here, splits an f shell's levels by itself, so the real crystal may have no such gain and no such distortion.", "Band gap (PBEsol): none, so it is a metal. The density of states at the Fermi level, averaged over about 0.1 eV, is 1.98 per eV per atom. Its spin polarisation is 100%, in favour of the minority spin. It is a half-metal: the majority spin has a gap of 2.98 eV, with the Fermi level 0.43 eV above the gap's lower edge."]}, "run_times": {"this_calculation": ["PBEsol single point, 20 runs: from 3 s (12 atoms, 5×5×5 k-mesh, light settings) to 2.1 min (12 atoms, 5×5×5 k-mesh, spin-polarised, light settings) on 4 vCPUs, summing to 13 min.", "PBEsol single point, 8 runs (spin-polarised): from 10 s (24 atoms, 64 k-points, light settings) to 3.2 min (48 atoms, 144 k-points) on 16 vCPUs, summing to 10 min.", "PBEsol single point (24 atoms, 288 k-points, spin-polarised): 6.1 min on 32 vCPUs (AMD EPYC).", "PBEsol relaxation, 5 runs (spin-polarised): from 44 s (12 atoms, 576 k-points, 2 steps) to 11 min (48 atoms, 144 k-points, 5 steps) on 16 vCPUs, summing to 20 min.", "PBEsol single point with band energies, 2 runs (12 atoms, 576 k-points, spin-polarised): 72 s (bands at 249 k-points) and 1.7 min (bands at 29 k-points) on 16 vCPUs (AMD EPYC).", "Together these used 13 vCPU-hours."]}}